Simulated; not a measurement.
{"material": "amorphous Ca₀.₆Si₀.₄O₁.₄ on GaN", "family": "amorphous insulators on GaN and silicon carbide", "design": {"channel": "GaN", "host": "Ca", "guest": "Si", "share": 0.4, "nitrogen": 0}, "what": "one periodic stack of amorphous Ca₀.₆Si₀.₄O₁.₄ and GaN(0001), with two interfaces", "formula": "Ca30Ga120H18N120O79Si20", "method": "Quenched from the melt with the learned potential PET-MAD, and partly relaxed in r²SCAN with the channel's inner planes held. The barriers use this stack's line-up, HSE06 edges for the channel, and dielectric-dependent PBE0 edges for the vibrating glass. The channel is two mirrored halves, whose backs are capped with hydrogen and face each other across a gap.", "check_against_measurements": {"summary": "Barriers for holes were compared with 18 photoemission values from three groups, mostly of simple oxides on GaN. A change of insulator within one group's values was 0.63 eV off, against 1.03 eV for predicting no change, but among the metal oxides alone it was hardly better than predicting no change. Barriers for electrons failed the same check (1.6 eV off, no better than no change), and oxynitrides, the interface's own dipole and the other properties are unchecked.", "properties": {"barrier for holes": {"bar": "missed, with an error in a change of 0.63 eV, where 0.5 was allowed and predicting no change gives 1.03", "least_change_taken_as_resolved": "0.65 eV"}}, "failed": {"barrier for electrons": "an error in a change of 1.63 eV, against a bar of 0.50 and 1.60 for predicting no change"}}, "known_limit": "Against 12 measured cases on GaN and SiC, ten of this method's conduction edges were within about 0.8 eV, as often high as low. MgO's was about 3 eV too low, and that of an oxide of Al and Ti 1.5 eV too high. So a change in the barrier for electrons between insulators was no better than predicting none.", "caveats": ["By our own rule, a cell is partly crystallised if its cations' strongest Bragg peak is over half a perfect crystal's. Glassy ones have 0.15 to 0.4 of it, and some lie between.", "The hybrid's gaps of these glasses can miss those of real films by about 2 eV either way. Silica's is 9.9 eV against a measured 8.9 (Afanas'ev and Stesmans, 2000), and MgO's barriers on GaN are 2.3 eV for holes and 0.1 for electrons, against a measured 1.2 and 2.8 (Supardan and colleagues, 2019)."], "quench_ps": 13.8, "partly_crystallised": false, "strongest_bragg_peak_of_the_cations": 0.299, "barriers_ev": {"electrons": 2.663, "holes": 0.958}, "r2scan_gap_at_one_k_point_ev": 1.951, "largest_force_left_ev_angstrom": 0.118, "structure_from_learned_potential": {"lattice_angstrom": [[9.567, 5.524, 0.0], [-9.567, 5.524, 0.0], [0.0, 0.0, 49.918]], "sites_fractional": [["Ga", 0.995, 0.4927, 0.5595], ["Ga", 0.1671, 0.8279, 0.5603], ["Ga", 0.0039, 0.9985, 0.5536], ["Ga", 0.1598, 0.3294, 0.5641], ["Ga", 0.3266, 0.6606, 0.567], ["Ga", 0.336, 0.1655, 0.5604], ["Ga", 0.4967, 0.5004, 0.566], ["Ga", 0.6739, 0.8527, 0.5632], ["Ga", 0.4974, 0.9954, 0.5614], ["Ga", 0.663, 0.3291, 0.5621], ["Ga", 0.8316, 0.6643, 0.562], ["Ga", 0.821, 0.144, 0.5629], ["N", 0.1659, 0.6607, 0.5485], ["N", 0.3307, 0.9962, 0.5483], ["N", 0.17, 0.1672, 0.5491], ["N", 0.3293, 0.4968, 0.5511], ["N", 0.4958, 0.8276, 0.5506], ["N", 0.5, 0.3366, 0.5493], ["N", 0.6663, 0.6738, 0.5526], ["N", 0.8403, 0.9975, 0.5456], ["N", 0.6649, 0.1628, 0.5492], ["N", 0.8267, 0.4962, 0.5487], ["N", 0.9992, 0.8288, 0.5484], ["N", 0.9884, 0.3198, 0.5502], ["Ga", 0.1682, 0.6657, 0.51], ["Ga", 0.3334, 0.9995, 0.5096], ["Ga", 0.1693, 0.1696, 0.5092], ["Ga", 0.3334, 0.5007, 0.5117], ["Ga", 0.4982, 0.8313, 0.511], ["Ga", 0.5009, 0.3353, 0.5104], ["Ga", 0.6657, 0.6676, 0.5116], ["Ga", 0.8322, 0.9998, 0.5078], ["Ga", 0.6667, 0.1666, 0.5102], ["Ga", 0.832, 0.499, 0.5098], ["Ga", 0.9998, 0.8307, 0.5088], ["Ga", 0.9985, 0.3306, 0.5106], ["N", 0.0, 0.5, 0.4972], ["N", 0.1667, 0.8333, 0.4972], ["N", 0.0, 0.0, 0.4972], ["N", 0.1667, 0.3333, 0.4972], ["N", 0.3333, 0.6667, 0.4972], ["N", 0.3333, 0.1667, 0.4972], ["N", 0.5, 0.5, 0.4972], ["N", 0.6667, 0.8333, 0.4972], ["N", 0.5, 0.0, 0.4972], ["N", 0.6667, 0.3333, 0.4972], ["N", 0.8333, 0.6667, 0.4972], ["N", 0.8333, 0.1667, 0.4972], ["Ga", 0.0, 0.5, 0.458], ["Ga", 0.1667, 0.8333, 0.458], ["Ga", 0.0, 0.0, 0.458], ["Ga", 0.1667, 0.3333, 0.458], ["Ga", 0.3333, 0.6667, 0.458], ["Ga", 0.3333, 0.1667, 0.458], ["Ga", 0.5, 0.5, 0.458], ["Ga", 0.6667, 0.8333, 0.458], ["Ga", 0.5, 0.0, 0.458], ["Ga", 0.6667, 0.3333, 0.458], ["Ga", 0.8333, 0.6667, 0.458], ["Ga", 0.8333, 0.1667, 0.458], ["N", 0.1667, 0.6667, 0.4452], ["N", 0.3333, 1.0, 0.4452], ["N", 0.1667, 0.1667, 0.4452], ["N", 0.3333, 0.5, 0.4452], ["N", 0.5, 0.8333, 0.4452], ["N", 0.5, 0.3333, 0.4452], ["N", 0.6667, 0.6667, 0.4452], ["N", 0.8333, 1.0, 0.4452], ["N", 0.6667, 0.1667, 0.4452], ["N", 0.8333, 0.5, 0.4452], ["N", 0.0, 0.8333, 0.4452], ["N", 1.0, 0.3333, 0.4452], ["Ga", 0.1667, 0.6667, 0.406], ["Ga", 0.3333, 1.0, 0.406], ["Ga", 0.1667, 0.1667, 0.406], ["Ga", 0.3333, 0.5, 0.406], ["Ga", 0.5, 0.8333, 0.406], ["Ga", 0.5, 0.3333, 0.406], ["Ga", 0.6667, 0.6667, 0.406], ["Ga", 0.8333, 1.0, 0.406], ["Ga", 0.6667, 0.1667, 0.406], ["Ga", 0.8333, 0.5, 0.406], ["Ga", 0.0, 0.8333, 0.406], ["Ga", 1.0, 0.3333, 0.406], ["N", 0.0, 0.5, 0.3932], ["N", 0.1667, 0.8333, 0.3932], ["N", 0.0, 0.0, 0.3932], ["N", 0.1667, 0.3333, 0.3932], ["N", 0.3333, 0.6667, 0.3932], ["N", 0.3333, 0.1667, 0.3932], ["N", 0.5, 0.5, 0.3932], ["N", 0.6667, 0.8333, 0.3932], ["N", 0.5, 0.0, 0.3932], ["N", 0.6667, 0.3333, 0.3932], ["N", 0.8333, 0.6667, 0.3932], ["N", 0.8333, 0.1667, 0.3932], ["Ga", 0.0, 0.5, 0.354], ["Ga", 0.1667, 0.8333, 0.354], ["Ga", 0.0, 0.0, 0.354], ["Ga", 0.1667, 0.3333, 0.354], ["Ga", 0.3333, 0.6667, 0.354], ["Ga", 0.3333, 0.1667, 0.354], ["Ga", 0.5, 0.5, 0.354], ["Ga", 0.6667, 0.8333, 0.354], ["Ga", 0.5, 0.0, 0.354], ["Ga", 0.6667, 0.3333, 0.354], ["Ga", 0.8333, 0.6667, 0.354], ["Ga", 0.8333, 0.1667, 0.354], ["N", 0.1667, 0.6667, 0.3411], ["N", 0.3333, 1.0, 0.3411], ["N", 0.1667, 0.1667, 0.3411], ["N", 0.3333, 0.5, 0.3411], ["N", 0.5, 0.8333, 0.3411], ["N", 0.5, 0.3333, 0.3411], ["N", 0.6667, 0.6667, 0.3411], ["N", 0.8333, 1.0, 0.3411], ["N", 0.6667, 0.1667, 0.3411], ["N", 0.8333, 0.5, 0.3411], ["N", 0.0, 0.8333, 0.3411], ["N", 1.0, 0.3333, 0.3411], ["H", 0.3333, 1.0, 0.3207], ["H", 0.1667, 0.1667, 0.3207], ["H", 0.3333, 0.5, 0.3207], ["H", 0.5, 0.8333, 0.3207], ["H", 0.6667, 0.6667, 0.3207], ["H", 0.6667, 0.1667, 0.3207], ["H", 0.8333, 0.5, 0.3207], ["H", 0.0, 0.8333, 0.3207], ["H", 1.0, 0.3333, 0.3207], ["Ga", 0.9925, 0.4984, 0.9979], ["Ga", 0.163, 0.8321, 0.9974], ["Ga", 0.0027, 0.0085, 0.0008], ["Ga", 0.1709, 0.3392, 0.0025], ["Ga", 0.332, 0.6634, 0.9973], ["Ga", 0.3326, 0.1641, 0.0032], ["Ga", 0.497, 0.4949, 0.0005], ["Ga", 0.6679, 0.8393, 0.9976], ["Ga", 0.4949, 0.9952, 0.9973], ["Ga", 0.6657, 0.3314, 0.0006], ["Ga", 0.8312, 0.6646, 0.0069], ["Ga", 0.8376, 0.1705, 0.0013], ["N", 0.1639, 0.6653, 0.0112], ["N", 0.3299, 0.9944, 0.0129], ["N", 0.1678, 0.1688, 0.0143], ["N", 0.3371, 0.5032, 0.0134], ["N", 0.4987, 0.8311, 0.0116], ["N", 0.5013, 0.3324, 0.0145], ["N", 0.6641, 0.6678, 0.0116], ["N", 0.8335, 0.0013, 0.0132], ["N", 0.6658, 0.1639, 0.0117], ["N", 0.8284, 0.4976, 0.0142], ["N", 0.9972, 0.8363, 0.0121], ["N", 0.0012, 0.3384, 0.0135], ["Ga", 0.1668, 0.6664, 0.0506], ["Ga", 0.3334, 0.9982, 0.0517], ["Ga", 0.1669, 0.1671, 0.0529], ["Ga", 0.334, 0.5015, 0.0522], ["Ga", 0.4992, 0.8329, 0.0508], ["Ga", 0.5007, 0.3336, 0.0528], ["Ga", 0.6644, 0.6673, 0.0522], ["Ga", 0.8328, 0.9997, 0.052], ["Ga", 0.6657, 0.1652, 0.0515], ["Ga", 0.8332, 0.4978, 0.0531], ["Ga", 0.0023, 0.8357, 0.0524], ["Ga", 0.0, 0.3345, 0.0522], ["N", 0.0, 0.5, 0.0649], ["N", 0.1667, 0.8333, 0.0649], ["N", 0.0, 0.0, 0.0649], ["N", 0.1667, 0.3333, 0.0649], ["N", 0.3333, 0.6667, 0.0649], ["N", 0.3333, 0.1667, 0.0649], ["N", 0.5, 0.5, 0.0649], ["N", 0.6667, 0.8333, 0.0649], ["N", 0.5, 0.0, 0.0649], ["N", 0.6667, 0.3333, 0.0649], ["N", 0.8333, 0.6667, 0.0649], ["N", 0.8333, 0.1667, 0.0649], ["Ga", 0.0, 0.5, 0.1041], ["Ga", 0.1667, 0.8333, 0.1041], ["Ga", 0.0, 0.0, 0.1041], ["Ga", 0.1667, 0.3333, 0.1041], ["Ga", 0.3333, 0.6667, 0.1041], ["Ga", 0.3333, 0.1667, 0.1041], ["Ga", 0.5, 0.5, 0.1041], ["Ga", 0.6667, 0.8333, 0.1041], ["Ga", 0.5, 0.0, 0.1041], ["Ga", 0.6667, 0.3333, 0.1041], ["Ga", 0.8333, 0.6667, 0.1041], ["Ga", 0.8333, 0.1667, 0.1041], ["N", 0.1667, 0.6667, 0.1169], ["N", 0.3333, 1.0, 0.1169], ["N", 0.1667, 0.1667, 0.1169], ["N", 0.3333, 0.5, 0.1169], ["N", 0.5, 0.8333, 0.1169], ["N", 0.5, 0.3333, 0.1169], ["N", 0.6667, 0.6667, 0.1169], ["N", 0.8333, 1.0, 0.1169], ["N", 0.6667, 0.1667, 0.1169], ["N", 0.8333, 0.5, 0.1169], ["N", 0.0, 0.8333, 0.1169], ["N", 1.0, 0.3333, 0.1169], ["Ga", 0.1667, 0.6667, 0.1561], ["Ga", 0.3333, 1.0, 0.1561], ["Ga", 0.1667, 0.1667, 0.1561], ["Ga", 0.3333, 0.5, 0.1561], ["Ga", 0.5, 0.8333, 0.1561], ["Ga", 0.5, 0.3333, 0.1561], ["Ga", 0.6667, 0.6667, 0.1561], ["Ga", 0.8333, 1.0, 0.1561], ["Ga", 0.6667, 0.1667, 0.1561], ["Ga", 0.8333, 0.5, 0.1561], ["Ga", 0.0, 0.8333, 0.1561], ["Ga", 1.0, 0.3333, 0.1561], ["N", 0.0, 0.5, 0.1689], ["N", 0.1667, 0.8333, 0.1689], ["N", 0.0, 0.0, 0.1689], ["N", 0.1667, 0.3333, 0.1689], ["N", 0.3333, 0.6667, 0.1689], ["N", 0.3333, 0.1667, 0.1689], ["N", 0.5, 0.5, 0.1689], ["N", 0.6667, 0.8333, 0.1689], ["N", 0.5, 0.0, 0.1689], ["N", 0.6667, 0.3333, 0.1689], ["N", 0.8333, 0.6667, 0.1689], ["N", 0.8333, 0.1667, 0.1689], ["Ga", 0.0, 0.5, 0.2081], ["Ga", 0.1667, 0.8333, 0.2081], ["Ga", 0.0, 0.0, 0.2081], ["Ga", 0.1667, 0.3333, 0.2081], ["Ga", 0.3333, 0.6667, 0.2081], ["Ga", 0.3333, 0.1667, 0.2081], ["Ga", 0.5, 0.5, 0.2081], ["Ga", 0.6667, 0.8333, 0.2081], ["Ga", 0.5, 0.0, 0.2081], ["Ga", 0.6667, 0.3333, 0.2081], ["Ga", 0.8333, 0.6667, 0.2081], ["Ga", 0.8333, 0.1667, 0.2081], ["N", 0.1667, 0.6667, 0.2209], ["N", 0.3333, 1.0, 0.2209], ["N", 0.1667, 0.1667, 0.2209], ["N", 0.3333, 0.5, 0.2209], ["N", 0.5, 0.8333, 0.2209], ["N", 0.5, 0.3333, 0.2209], ["N", 0.6667, 0.6667, 0.2209], ["N", 0.8333, 1.0, 0.2209], ["N", 0.6667, 0.1667, 0.2209], ["N", 0.8333, 0.5, 0.2209], ["N", 0.0, 0.8333, 0.2209], ["N", 1.0, 0.3333, 0.2209], ["H", 0.3333, 1.0, 0.2414], ["H", 0.1667, 0.1667, 0.2414], ["H", 0.3333, 0.5, 0.2414], ["H", 0.5, 0.8333, 0.2414], ["H", 0.6667, 0.6667, 0.2414], ["H", 0.6667, 0.1667, 0.2414], ["H", 0.8333, 0.5, 0.2414], ["H", 0.0, 0.8333, 0.2414], ["H", 1.0, 0.3333, 0.2414], ["O", 0.8944, 0.0073, 0.7649], ["O", 0.4436, 0.5485, 0.756], ["Ca", 0.472, 0.6448, 0.6346], ["O", 0.5356, 0.3133, 0.7162], ["Ca", 0.4809, 0.2239, 0.7871], ["Ca", 0.3347, 0.4217, 0.927], ["O", 0.0561, 0.1037, 0.8062], ["O", 0.9646, 0.1572, 0.699], ["O", 0.8385, 0.8258, 0.7187], ["O", 0.3151, 0.6605, 0.6034], ["Ca", 0.6401, 0.0187, 0.6311], ["Ca", 0.4677, 0.2801, 0.8789], ["O", 0.3936, 0.5707, 0.7045], ["Ca", 0.5017, 0.7624, 0.9344], ["Si", 0.3531, 0.5885, 0.7345], ["O", 0.53, 0.6065, 0.9104], ["Ca", 0.3823, 0.8927, 0.7685], ["Si", 0.9729, 0.2924, 0.9008], ["O", 0.0861, 0.9702, 0.6751], ["Ca", 0.8752, 0.8486, 0.9414], ["Si", 0.2068, 0.3723, 0.8631], ["Si", 0.489, 0.1572, 0.6095], ["Si", 0.381, 0.1812, 0.7236], ["O", 0.2617, 0.7995, 0.9111], ["O", 0.64, 0.3242, 0.9633], ["Si", 0.3751, 0.4737, 0.7846], ["O", 0.0064, 0.5072, 0.7727], ["O", 0.2952, 0.4435, 0.651], ["O", 0.5862, 0.9308, 0.8373], ["Ca", 0.6035, 0.2238, 0.6809], ["Ca", 0.802, 0.4433, 0.7455], ["O", 0.0177, 0.0512, 0.9633], ["O", 0.3067, 0.3043, 0.786], ["Si", 0.4929, 0.3149, 0.9545], ["O", 0.7034, 0.4363, 0.665], ["O", 0.5322, 0.923, 0.9013], ["O", 0.4835, 0.1325, 0.641], ["Ca", 0.7321, 0.7859, 0.7691], ["Si", 0.6925, 0.6769, 0.9013], ["O", 0.7189, 0.6414, 0.8707], ["O", 0.9923, 0.5106, 0.5957], ["Ca", 0.6842, 0.0661, 0.938], ["O", 0.4876, 0.454, 0.9643], ["Ca", 0.6306, 0.5448, 0.693], ["O", 0.8764, 0.1845, 0.9642], ["O", 0.2154, 0.8103, 0.6787], ["O", 0.2492, 0.5101, 0.7904], ["O", 0.2477, 0.7963, 0.805], ["O", 0.2598, 0.2225, 0.7211], ["O", 0.7605, 0.8491, 0.9035], ["O", 0.3084, 0.1328, 0.8206], ["O", 0.5469, 0.0708, 0.7993], ["O", 0.4893, 0.9862, 0.9608], ["O", 0.1383, 0.8014, 0.5967], ["Si", 0.9281, 0.7502, 0.7276], ["Si", 0.1829, 0.9255, 0.6914], ["Ca", 0.3038, 0.3028, 0.6222], ["O", 0.7319, 0.999, 0.5903], ["Si", 0.6519, 0.5368, 0.8067], ["O", 0.9453, 0.4979, 0.9635], ["Si", 0.1061, 0.4429, 0.77], ["O", 0.6488, 0.4438, 0.7811], ["Ca", 0.1218, 0.4582, 0.6274], ["O", 0.8653, 0.6602, 0.5988], ["O", 0.1631, 0.3285, 0.9656], ["O", 0.4802, 0.0127, 0.598], ["O", 0.0345, 0.6443, 0.6388], ["O", 0.4735, 0.8347, 0.6509], ["Ca", 0.6896, 0.5312, 0.6281], ["O", 0.3507, 0.1579, 0.5976], ["O", 0.2424, 0.5294, 0.8574], ["Ca", 0.1394, 0.6411, 0.943], ["O", 0.7849, 0.6394, 0.9223], ["O", 0.8049, 0.092, 0.8063], ["O", 0.921, 0.5941, 0.8485], ["O", 0.3249, 0.8021, 0.8616], ["Ca", 0.3953, 0.7848, 0.6916], ["Si", 0.6319, 0.9883, 0.8069], ["Si", 0.8855, 0.2364, 0.6867], ["O", 0.7791, 0.6919, 0.8059], ["Si", 0.3816, 0.8934, 0.8889], ["O", 0.7115, 0.4059, 0.8817], ["O", 0.4991, 0.4951, 0.6027], ["O", 0.3897, 0.0434, 0.8833], ["Si", 0.9393, 0.1186, 0.7883], ["O", 0.9113, 0.7121, 0.7588], ["O", 0.5753, 0.8564, 0.7866], ["Ca", 0.001, 0.6834, 0.7999], ["O", 0.1356, 0.303, 0.5996], ["O", 0.0198, 0.2756, 0.7754], ["O", 0.6924, 0.8585, 0.9614], ["Si", 0.0061, 0.655, 0.6079], ["O", 0.8235, 0.31, 0.707], ["O", 0.3428, 0.0578, 0.6995], ["Ca", 0.1093, 0.6138, 0.8723], ["O", 0.379, 0.7442, 0.7374], ["Ca", 0.0357, 0.0614, 0.7294], ["Ca", 0.2017, 0.3553, 0.6909], ["Si", 0.7617, 0.5267, 0.8593], ["O", 0.2988, 0.3463, 0.8846], ["O", 0.3558, 0.1767, 0.9667], ["O", 0.1855, 0.4694, 0.7404], ["Si", 0.2195, 0.2051, 0.8129], ["O", 0.6825, 0.6963, 0.6571], ["O", 0.3227, 0.6364, 0.9611], ["O", 0.8071, 0.1872, 0.9017], ["O", 0.3853, 0.1018, 0.7509], ["Ca", 0.7957, 0.441, 0.9257], ["O", 0.0953, 0.8638, 0.7207], ["O", 0.0074, 0.3683, 0.6689], ["Si", 0.023, 0.1968, 0.9541], ["O", 0.1393, 0.8356, 0.9616], ["O", 0.644, 0.4504, 0.8342], ["O", 0.6314, 0.2971, 0.5991], ["Ca", 0.3176, 0.9982, 0.938], ["O", 0.2272, 0.3139, 0.8346], ["O", 0.7545, 0.1224, 0.6683], ["O", 0.0378, 0.283, 0.8719], ["O", 0.4696, 0.2955, 0.9231], ["O", 0.0199, 0.4538, 0.9082], ["O", 0.8602, 0.6029, 0.7115], ["Ca", 0.8551, 0.9041, 0.675], ["Ca", 0.292, 0.8387, 0.6322], ["Ca", 0.7217, 0.9874, 0.8743], ["O", 0.041, 0.2236, 0.922], ["Ca", 0.378, 0.699, 0.8269], ["O", 0.5006, 0.545, 0.8064], ["Ca", 0.3672, 0.9759, 0.8336], ["Ca", 0.9289, 0.5251, 0.6768]]}, "structure_after_r2scan": {"lattice_angstrom": [[9.567, 5.524, 0.0], [-9.567, 5.524, 0.0], [0.0, 0.0, 49.918]], "sites_fractional": [["Ga", 0.9963, 0.4935, 0.5596], ["Ga", 0.1679, 0.8281, 0.5605], ["Ga", 0.0042, 0.9987, 0.5542], ["Ga", 0.1608, 0.3297, 0.5643], ["Ga", 0.3279, 0.6608, 0.567], ["Ga", 0.3368, 0.1658, 0.5606], ["Ga", 0.4978, 0.5003, 0.5662], ["Ga", 0.6746, 0.853, 0.5633], ["Ga", 0.4979, 0.9956, 0.5617], ["Ga", 0.6641, 0.3292, 0.562], ["Ga", 0.8326, 0.6643, 0.5622], ["Ga", 0.8216, 0.1446, 0.5629], ["N", 0.1668, 0.6613, 0.5485], ["N", 0.3314, 0.9965, 0.5484], ["N", 0.1706, 0.1672, 0.5492], ["N", 0.3305, 0.4968, 0.5511], ["N", 0.4969, 0.8286, 0.5506], ["N", 0.501, 0.3366, 0.5493], ["N", 0.6675, 0.6738, 0.5526], ["N", 0.8408, 0.9979, 0.5456], ["N", 0.6653, 0.1627, 0.5492], ["N", 0.8279, 0.4965, 0.5488], ["N", 0.9999, 0.8291, 0.5485], ["N", 0.9897, 0.3208, 0.5502], ["Ga", 0.1683, 0.6658, 0.5101], ["Ga", 0.3335, 0.9996, 0.5098], ["Ga", 0.1694, 0.1696, 0.5095], ["Ga", 0.3336, 0.5006, 0.5118], ["Ga", 0.4983, 0.8314, 0.5111], ["Ga", 0.501, 0.3355, 0.5105], ["Ga", 0.6658, 0.6676, 0.5118], ["Ga", 0.8324, 0.9998, 0.5079], ["Ga", 0.6667, 0.1665, 0.5103], ["Ga", 0.8321, 0.499, 0.51], ["Ga", 0.9998, 0.8309, 0.5091], ["Ga", 0.9985, 0.3307, 0.5108], ["N", 0.0, 0.5, 0.4972], ["N", 0.1667, 0.8333, 0.4972], ["N", 0.0, 0.0, 0.4972], ["N", 0.1667, 0.3333, 0.4972], ["N", 0.3333, 0.6667, 0.4972], ["N", 0.3333, 0.1667, 0.4972], ["N", 0.5, 0.5, 0.4972], ["N", 0.6667, 0.8333, 0.4972], ["N", 0.5, 0.0, 0.4972], ["N", 0.6667, 0.3333, 0.4972], ["N", 0.8333, 0.6667, 0.4972], ["N", 0.8333, 0.1667, 0.4972], ["Ga", 0.0, 0.5, 0.458], ["Ga", 0.1667, 0.8333, 0.458], ["Ga", 0.0, 0.0, 0.458], ["Ga", 0.1667, 0.3333, 0.458], ["Ga", 0.3333, 0.6667, 0.458], ["Ga", 0.3333, 0.1667, 0.458], ["Ga", 0.5, 0.5, 0.458], ["Ga", 0.6667, 0.8333, 0.458], ["Ga", 0.5, 0.0, 0.458], ["Ga", 0.6667, 0.3333, 0.458], ["Ga", 0.8333, 0.6667, 0.458], ["Ga", 0.8333, 0.1667, 0.458], ["N", 0.1667, 0.6667, 0.4452], ["N", 0.3333, 1.0, 0.4452], ["N", 0.1667, 0.1667, 0.4452], ["N", 0.3333, 0.5, 0.4452], ["N", 0.5, 0.8333, 0.4452], ["N", 0.5, 0.3333, 0.4452], ["N", 0.6667, 0.6667, 0.4452], ["N", 0.8333, 1.0, 0.4452], ["N", 0.6667, 0.1667, 0.4452], ["N", 0.8333, 0.5, 0.4452], ["N", 0.0, 0.8333, 0.4452], ["N", 1.0, 0.3333, 0.4452], ["Ga", 0.1667, 0.6667, 0.406], ["Ga", 0.3333, 1.0, 0.406], ["Ga", 0.1667, 0.1667, 0.406], ["Ga", 0.3333, 0.5, 0.406], ["Ga", 0.5, 0.8333, 0.406], ["Ga", 0.5, 0.3333, 0.406], ["Ga", 0.6667, 0.6667, 0.406], ["Ga", 0.8333, 1.0, 0.406], ["Ga", 0.6667, 0.1667, 0.406], ["Ga", 0.8333, 0.5, 0.406], ["Ga", 0.0, 0.8333, 0.406], ["Ga", 1.0, 0.3333, 0.406], ["N", 0.0, 0.5, 0.3932], ["N", 0.1667, 0.8333, 0.3932], ["N", 0.0, 0.0, 0.3932], ["N", 0.1667, 0.3333, 0.3932], ["N", 0.3333, 0.6667, 0.3932], ["N", 0.3333, 0.1667, 0.3932], ["N", 0.5, 0.5, 0.3932], ["N", 0.6667, 0.8333, 0.3932], ["N", 0.5, 0.0, 0.3932], ["N", 0.6667, 0.3333, 0.3932], ["N", 0.8333, 0.6667, 0.3932], ["N", 0.8333, 0.1667, 0.3932], ["Ga", 0.0, 0.5, 0.354], ["Ga", 0.1667, 0.8333, 0.354], ["Ga", 0.0, 0.0, 0.354], ["Ga", 0.1667, 0.3333, 0.354], ["Ga", 0.3333, 0.6667, 0.354], ["Ga", 0.3333, 0.1667, 0.354], ["Ga", 0.5, 0.5, 0.354], ["Ga", 0.6667, 0.8333, 0.354], ["Ga", 0.5, 0.0, 0.354], ["Ga", 0.6667, 0.3333, 0.354], ["Ga", 0.8333, 0.6667, 0.354], ["Ga", 0.8333, 0.1667, 0.354], ["N", 0.1667, 0.6667, 0.3411], ["N", 0.3333, 1.0, 0.3411], ["N", 0.1667, 0.1667, 0.3411], ["N", 0.3333, 0.5, 0.3411], ["N", 0.5, 0.8333, 0.3411], ["N", 0.5, 0.3333, 0.3411], ["N", 0.6667, 0.6667, 0.3411], ["N", 0.8333, 1.0, 0.3411], ["N", 0.6667, 0.1667, 0.3411], ["N", 0.8333, 0.5, 0.3411], ["N", 0.0, 0.8333, 0.3411], ["N", 1.0, 0.3333, 0.3411], ["H", 0.3333, 1.0, 0.3207], ["H", 0.1667, 0.1667, 0.3207], ["H", 0.3333, 0.5, 0.3207], ["H", 0.5, 0.8333, 0.3207], ["H", 0.6667, 0.6667, 0.3207], ["H", 0.6667, 0.1667, 0.3207], ["H", 0.8333, 0.5, 0.3207], ["H", 0.0, 0.8333, 0.3207], ["H", 1.0, 0.3333, 0.3207], ["Ga", 0.9944, 0.5009, 0.9978], ["Ga", 0.1646, 0.8347, 0.9974], ["Ga", 0.0044, 0.0112, 0.0004], ["Ga", 0.1726, 0.3416, 0.0023], ["Ga", 0.3339, 0.666, 0.9972], ["Ga", 0.3345, 0.167, 0.0028], ["Ga", 0.4985, 0.4975, 0.0004], ["Ga", 0.6692, 0.8415, 0.9977], ["Ga", 0.4964, 0.9975, 0.9973], ["Ga", 0.6672, 0.3335, 0.0001], ["Ga", 0.833, 0.6661, 0.0065], ["Ga", 0.8394, 0.1728, 0.0012], ["N", 0.1655, 0.6676, 0.0112], ["N", 0.3317, 0.9976, 0.0128], ["N", 0.1696, 0.1712, 0.0141], ["N", 0.3386, 0.5053, 0.0134], ["N", 0.5001, 0.8336, 0.0117], ["N", 0.5032, 0.3349, 0.0143], ["N", 0.6657, 0.6696, 0.0116], ["N", 0.8356, 0.0039, 0.0132], ["N", 0.6676, 0.1665, 0.0116], ["N", 0.8297, 0.4989, 0.014], ["N", 0.9985, 0.8387, 0.012], ["N", 0.003, 0.3404, 0.0135], ["Ga", 0.167, 0.6667, 0.0505], ["Ga", 0.3336, 0.9987, 0.0516], ["Ga", 0.1672, 0.1674, 0.0527], ["Ga", 0.3341, 0.5017, 0.0521], ["Ga", 0.4993, 0.8332, 0.0507], ["Ga", 0.5008, 0.3338, 0.0526], ["Ga", 0.6646, 0.6674, 0.052], ["Ga", 0.8331, 0.0001, 0.0519], ["Ga", 0.6659, 0.1656, 0.0513], ["Ga", 0.8332, 0.4979, 0.0529], ["Ga", 0.0023, 0.836, 0.0522], ["Ga", 0.0003, 0.3348, 0.0521], ["N", 0.0, 0.5, 0.0649], ["N", 0.1667, 0.8333, 0.0649], ["N", 0.0, 0.0, 0.0649], ["N", 0.1667, 0.3333, 0.0649], ["N", 0.3333, 0.6667, 0.0649], ["N", 0.3333, 0.1667, 0.0649], ["N", 0.5, 0.5, 0.0649], ["N", 0.6667, 0.8333, 0.0649], ["N", 0.5, 0.0, 0.0649], ["N", 0.6667, 0.3333, 0.0649], ["N", 0.8333, 0.6667, 0.0649], ["N", 0.8333, 0.1667, 0.0649], ["Ga", 0.0, 0.5, 0.1041], ["Ga", 0.1667, 0.8333, 0.1041], ["Ga", 0.0, 0.0, 0.1041], ["Ga", 0.1667, 0.3333, 0.1041], ["Ga", 0.3333, 0.6667, 0.1041], ["Ga", 0.3333, 0.1667, 0.1041], ["Ga", 0.5, 0.5, 0.1041], ["Ga", 0.6667, 0.8333, 0.1041], ["Ga", 0.5, 0.0, 0.1041], ["Ga", 0.6667, 0.3333, 0.1041], ["Ga", 0.8333, 0.6667, 0.1041], ["Ga", 0.8333, 0.1667, 0.1041], ["N", 0.1667, 0.6667, 0.1169], ["N", 0.3333, 1.0, 0.1169], ["N", 0.1667, 0.1667, 0.1169], ["N", 0.3333, 0.5, 0.1169], ["N", 0.5, 0.8333, 0.1169], ["N", 0.5, 0.3333, 0.1169], ["N", 0.6667, 0.6667, 0.1169], ["N", 0.8333, 1.0, 0.1169], ["N", 0.6667, 0.1667, 0.1169], ["N", 0.8333, 0.5, 0.1169], ["N", 0.0, 0.8333, 0.1169], ["N", 1.0, 0.3333, 0.1169], ["Ga", 0.1667, 0.6667, 0.1561], ["Ga", 0.3333, 1.0, 0.1561], ["Ga", 0.1667, 0.1667, 0.1561], ["Ga", 0.3333, 0.5, 0.1561], ["Ga", 0.5, 0.8333, 0.1561], ["Ga", 0.5, 0.3333, 0.1561], ["Ga", 0.6667, 0.6667, 0.1561], ["Ga", 0.8333, 1.0, 0.1561], ["Ga", 0.6667, 0.1667, 0.1561], ["Ga", 0.8333, 0.5, 0.1561], ["Ga", 0.0, 0.8333, 0.1561], ["Ga", 1.0, 0.3333, 0.1561], ["N", 0.0, 0.5, 0.1689], ["N", 0.1667, 0.8333, 0.1689], ["N", 0.0, 0.0, 0.1689], ["N", 0.1667, 0.3333, 0.1689], ["N", 0.3333, 0.6667, 0.1689], ["N", 0.3333, 0.1667, 0.1689], ["N", 0.5, 0.5, 0.1689], ["N", 0.6667, 0.8333, 0.1689], ["N", 0.5, 0.0, 0.1689], ["N", 0.6667, 0.3333, 0.1689], ["N", 0.8333, 0.6667, 0.1689], ["N", 0.8333, 0.1667, 0.1689], ["Ga", 0.0, 0.5, 0.2081], ["Ga", 0.1667, 0.8333, 0.2081], ["Ga", 0.0, 0.0, 0.2081], ["Ga", 0.1667, 0.3333, 0.2081], ["Ga", 0.3333, 0.6667, 0.2081], ["Ga", 0.3333, 0.1667, 0.2081], ["Ga", 0.5, 0.5, 0.2081], ["Ga", 0.6667, 0.8333, 0.2081], ["Ga", 0.5, 0.0, 0.2081], ["Ga", 0.6667, 0.3333, 0.2081], ["Ga", 0.8333, 0.6667, 0.2081], ["Ga", 0.8333, 0.1667, 0.2081], ["N", 0.1667, 0.6667, 0.2209], ["N", 0.3333, 1.0, 0.2209], ["N", 0.1667, 0.1667, 0.2209], ["N", 0.3333, 0.5, 0.2209], ["N", 0.5, 0.8333, 0.2209], ["N", 0.5, 0.3333, 0.2209], ["N", 0.6667, 0.6667, 0.2209], ["N", 0.8333, 1.0, 0.2209], ["N", 0.6667, 0.1667, 0.2209], ["N", 0.8333, 0.5, 0.2209], ["N", 0.0, 0.8333, 0.2209], ["N", 1.0, 0.3333, 0.2209], ["H", 0.3333, 1.0, 0.2414], ["H", 0.1667, 0.1667, 0.2414], ["H", 0.3333, 0.5, 0.2414], ["H", 0.5, 0.8333, 0.2414], ["H", 0.6667, 0.6667, 0.2414], ["H", 0.6667, 0.1667, 0.2414], ["H", 0.8333, 0.5, 0.2414], ["H", 0.0, 0.8333, 0.2414], ["H", 1.0, 0.3333, 0.2414], ["O", 0.8944, 0.0209, 0.7635], ["O", 0.4498, 0.5602, 0.7557], ["Ca", 0.475, 0.6482, 0.6353], ["O", 0.5382, 0.3215, 0.7156], ["Ca", 0.4897, 0.2369, 0.7868], ["Ca", 0.3373, 0.4233, 0.9255], ["O", 0.065, 0.1075, 0.8036], ["O", 0.9679, 0.1604, 0.6984], ["O", 0.8435, 0.831, 0.7182], ["O", 0.3181, 0.6613, 0.6032], ["Ca", 0.6439, 0.0239, 0.6314], ["Ca", 0.4733, 0.2887, 0.8781], ["O", 0.3957, 0.5809, 0.7042], ["Ca", 0.5057, 0.7658, 0.9339], ["Si", 0.3581, 0.5999, 0.7345], ["O", 0.5318, 0.61, 0.9094], ["Ca", 0.3911, 0.9059, 0.7684], ["Si", 0.9765, 0.3012, 0.9006], ["O", 0.0905, 0.9732, 0.6745], ["Ca", 0.8768, 0.8542, 0.9412], ["Si", 0.2079, 0.3793, 0.8621], ["Si", 0.4922, 0.1601, 0.6097], ["Si", 0.3848, 0.1892, 0.7233], ["O", 0.2613, 0.8064, 0.9105], ["O", 0.6425, 0.3293, 0.9627], ["Si", 0.3833, 0.4862, 0.7844], ["O", 0.0147, 0.5202, 0.7734], ["O", 0.2979, 0.4456, 0.6509], ["O", 0.5918, 0.9459, 0.8375], ["Ca", 0.6092, 0.231, 0.6812], ["Ca", 0.8127, 0.4519, 0.7462], ["O", 0.0202, 0.0566, 0.963], ["O", 0.3153, 0.3168, 0.7856], ["Si", 0.4953, 0.3207, 0.954], ["O", 0.7106, 0.444, 0.6656], ["O", 0.5335, 0.9292, 0.9017], ["O", 0.4888, 0.1386, 0.6412], ["Ca", 0.7394, 0.7972, 0.7691], ["Si", 0.6955, 0.6837, 0.9011], ["O", 0.7279, 0.6545, 0.8705], ["O", 0.996, 0.512, 0.5959], ["Ca", 0.6853, 0.072, 0.9379], ["O", 0.4905, 0.4595, 0.9641], ["Ca", 0.6386, 0.552, 0.6938], ["O", 0.8788, 0.1889, 0.964], ["O", 0.2225, 0.8171, 0.6787], ["O", 0.258, 0.523, 0.7906], ["O", 0.2571, 0.8104, 0.805], ["O", 0.2619, 0.228, 0.7208], ["O", 0.7596, 0.855, 0.9042], ["O", 0.3188, 0.1489, 0.8208], ["O", 0.5576, 0.0844, 0.7988], ["O", 0.4906, 0.9912, 0.9609], ["O", 0.1408, 0.8022, 0.5968], ["Si", 0.9346, 0.7579, 0.7277], ["Si", 0.1885, 0.9316, 0.6913], ["Ca", 0.3057, 0.3037, 0.6228], ["O", 0.7327, 0.9996, 0.5903], ["Si", 0.6607, 0.5499, 0.8066], ["O", 0.9492, 0.5036, 0.9634], ["Si", 0.1142, 0.4555, 0.7707], ["O", 0.6585, 0.4575, 0.781], ["Ca", 0.1241, 0.4591, 0.6278], ["O", 0.8674, 0.6601, 0.5989], ["O", 0.1661, 0.3336, 0.9655], ["O", 0.4816, 0.0145, 0.5982], ["O", 0.0374, 0.6461, 0.639], ["O", 0.4768, 0.8389, 0.6507], ["Ca", 0.6937, 0.5367, 0.629], ["O", 0.354, 0.1612, 0.5977], ["O", 0.2473, 0.538, 0.857], ["Ca", 0.1432, 0.6465, 0.9425], ["O", 0.7872, 0.6463, 0.9222], ["O", 0.8142, 0.1009, 0.8067], ["O", 0.9277, 0.6054, 0.8484], ["O", 0.3306, 0.813, 0.8614], ["Ca", 0.4066, 0.801, 0.6921], ["Si", 0.6405, 0.0005, 0.807], ["Si", 0.8894, 0.2411, 0.6867], ["O", 0.7872, 0.7053, 0.8062], ["Si", 0.3845, 0.9021, 0.8888], ["O", 0.7169, 0.4174, 0.8816], ["O", 0.5016, 0.4967, 0.6028], ["O", 0.3949, 0.0531, 0.8837], ["Si", 0.946, 0.1289, 0.7876], ["O", 0.9194, 0.7269, 0.7592], ["O", 0.5822, 0.8662, 0.7873], ["Ca", 0.0098, 0.6978, 0.7998], ["O", 0.1366, 0.3026, 0.5997], ["O", 0.027, 0.2886, 0.7761], ["O", 0.6937, 0.8624, 0.9616], ["Si", 0.0088, 0.6558, 0.6081], ["O", 0.8295, 0.3155, 0.7073], ["O", 0.3472, 0.0651, 0.6994], ["Ca", 0.1155, 0.6247, 0.8718], ["O", 0.3855, 0.756, 0.7375], ["Ca", 0.039, 0.0663, 0.7289], ["Ca", 0.2065, 0.3632, 0.6912], ["Si", 0.7687, 0.5381, 0.8591], ["O", 0.3009, 0.3504, 0.883], ["O", 0.3591, 0.1819, 0.9664], ["O", 0.1911, 0.4814, 0.7408], ["Si", 0.2256, 0.2152, 0.812], ["O", 0.6862, 0.7005, 0.6572], ["O", 0.3269, 0.644, 0.961], ["O", 0.8105, 0.1966, 0.9022], ["O", 0.3916, 0.1125, 0.7508], ["Ca", 0.8006, 0.4479, 0.9252], ["O", 0.1013, 0.8708, 0.7205], ["O", 0.0116, 0.3731, 0.669], ["Si", 0.026, 0.2026, 0.9538], ["O", 0.142, 0.8396, 0.9617], ["O", 0.6514, 0.4625, 0.8341], ["O", 0.6351, 0.2982, 0.5989], ["Ca", 0.3185, 0.003, 0.9377], ["O", 0.2197, 0.3195, 0.8331], ["O", 0.7573, 0.1292, 0.6683], ["O", 0.0402, 0.2914, 0.8717], ["O", 0.4698, 0.3027, 0.9226], ["O", 0.0246, 0.4628, 0.9079], ["O", 0.8674, 0.6087, 0.7123], ["Ca", 0.8608, 0.9094, 0.6746], ["Ca", 0.2936, 0.8414, 0.6327], ["Ca", 0.7232, 0.9946, 0.8745], ["O", 0.0452, 0.2321, 0.9218], ["Ca", 0.3839, 0.7111, 0.8263], ["O", 0.5087, 0.5566, 0.8062], ["Ca", 0.3763, 0.989, 0.8333], ["Ca", 0.9353, 0.5306, 0.6775]]}, "definitions": "The barrier for holes is the channel's valence edge less the insulator's, and that for electrons is the insulator's conduction edge less the channel's. By our own rule, the glass's valence edge passes over one filled level for every 20 anions, which in oxides usually puts it 0.2 to 0.7 eV under the highest, and with nitrogen can put it further. Its conduction edge passes over up to as many empty levels that are spread over fewer than ten atoms.", "run_times": ["r²SCAN and HSE06 on the channel's crystal (4 atoms): 11 s on 16 vCPUs (Intel Xeon).", "melt, quench and vibrations of the glass with PET-MAD, 6 runs (113 atoms): 1,828 to 2,548 s each on 4 vCPUs (AMD EPYC).", "r²SCAN relaxation of the glass in the DFT code, 6 runs (113 atoms): 233 to 663 s each on 16 vCPUs (AMD EPYC, Intel Xeon).", "levels of the glass in the DFT code, once with HSE06 and twice with dielectric-dependent PBE0, 6 runs (113 atoms): 206 to 513 s each on 16 vCPUs (AMD EPYC, Intel Xeon).", "melt and quench of the insulator on the channel with PET-MAD, 10 runs (297 atoms): 826 to 1,990 s each on 16 vCPUs (AMD EPYC, Intel Xeon).", "r²SCAN relaxation of the stack in the DFT code, 10 runs (387 atoms): 422 to 897 s each on 16 vCPUs (Intel Xeon)."]}